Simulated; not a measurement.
{"formula": "Ni3Sn4", "space_group": "R-3m", "property": "vacancy", "of": {"defect": "Sn vacancy", "site": ["Sn", "6c", 0, 0, 0.2014], "charge": 0}, "method": {"name": "r²SCAN supercell, relaxed in a fixed cell", "program": "dft", "known_error": "In 25 pure metals the vacancy's energy was 0.3 eV from the measured one on average and up to 1.1 eV off; no alloy or metallic compound was checked, and of magnetic compounds only two oxides, whose O vacancies were 0.3 and 0.9 eV too high."}, "notes": ["It is in a supercell of 49 atoms that repeats every 10.8 Å.", "An element's sites are numbered in the order in which the structure lists them.", "The values leave out spin–orbit coupling.", "The remaining notes are on the crystal's structure and ground state.", "r²SCAN puts grey tin, the reference for Sn, about 0.1 eV per atom too far below white tin, the metal (against the real difference in Mehl et al., arXiv:2010.07168). So a metal's formation energy can be about 0.1 eV too high for each Sn atom, as our fit to measured intermetallics also finds, with a wide scatter. That changes its energy above the hull only where elemental Sn is a competing phase."], "caution": "Some of these results are doubtful; see the notes after them.", "structure": {"cell": {"a": 4.1, "c": 26.272}, "sites": [["Ni", "3a", 0, 0, 0], ["Ni", "6c", 0, 0, 0.0951], ["Sn", "6c", 0, 0, 0.2014], ["Sn", "6c", 0, 0, 0.3789]], "relaxed_in": "r²SCAN", "starting_structure": "a calculated one from the Alexandria database"}, "values": {"formation_energy_with_its_atom_put_in_its_element_eV": 1.35, "the_same_with_no_atom_moved_eV": 1.82, "element_as": "grey Sn (space group Fd-3m)", "change_of_net_moment_muB": 0.0}, "ground_state": {"method": "r²SCAN", "program": "dft", "energy_above_hull_meV_per_atom": 12, "magnetic_order": "none"}, "notes_on_the_results": {"notes": ["Of the sites that DFT relaxed, the cheapest is Sn1. The energy with no atom moved is rough, since it adds the gain by relaxing as found on the relaxation's coarser k-points.", "Relaxing moves the nearest atoms: 4 Ni by 0.04 to 0.15 Å outwards; 3 Sn by 0.27 Å inwards.", "The final run's finer k-points lowered the vacancy's energy by 0.11 eV, which is included. A learned potential (PET-OMat) gave DFT its first guess, and found no other low minimum by pushing the atoms around this vacancy. A further site was relaxed only with that potential, which puts Sn2 higher, though it can misrank them.", "The crystal lies above a mixture that has elemental Sn, so Sn's chemical potential in it may be above the element's, which would raise the energy by as much.", "The remaining notes are on the crystal's structure and ground state.", "Another structure of this formula, a measured one (COD 2106093) in space group C2/m, lies 5 meV per atom below the crystal."]}, "run_times": {"this_property": ["The learned potential PET-OMat, relaxations of a supercell with a vacancy (48 atoms, 2 defect positions): 33 s on 16 vCPUs (AMD EPYC).", "r²SCAN relaxation in a fixed cell, 2 runs (16 k-points, 4 steps): 23 s (48 atoms) and 52 s (49 atoms) on 16 vCPUs (AMD EPYC).", "r²SCAN single point, 5 runs: from 12 s (48 atoms, 16 k-points) to 1.8 min (48 atoms, 162 k-points) on 16 vCPUs (AMD EPYC), summing to 3.7 min.", "r²SCAN single point (7 atoms, 112 k-points): 7 s on 4 vCPUs (AMD EPYC).", "Together these used 89 vCPU-minutes.", "Its runs, timed or not, include those on the perfect crystal, but not any shared ones behind its element's energy."]}}